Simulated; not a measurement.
{"formula": "NbMn4Al", "space_group": "F-43m", "property": "altermagnetism and spin splitting", "method": {"name": "r²SCAN", "program": "dft", "known_error": "Its classing of a given order agreed with a second analysis for all 137 antiferromagnets in our tests, so it is as sure as the calculated order and structure."}, "notes": ["The remaining notes are on the crystal's structure and ground state.", "r²SCAN can give a metal moments that are too large, or that the real one lacks, and can choose the wrong order."], "caution": "The crystal's structure or ground state is in some doubt; see the notes after the results.", "values": {"is_altermagnet": false, "largest_spin_moment_within_a_sphere_μB": 2.33, "best_other_order_less_best_altermagnet_meV_per_magnetic_atom": -52}, "structure": {"cell": {"a": 6.858}, "sites": [["Nb", "4a", 0, 0, 0], ["Mn", "16e", 0.6236, 0.6236, 0.6236], ["Al", "4c", 0.25, 0.25, 0.25]], "relaxed_in": "r²SCAN", "starting_structure": "a calculated one from the Alexandria database"}, "ground_state": {"method": "r²SCAN", "program": "dft", "energy_above_hull_meV_per_atom": 86, "magnetic_order": "antiferromagnetic"}, "notes_on_the_results": {"notes": ["In the calculated order, spins are opposed in 2/3 of the Mn–Mn pairs at 2.40 Å and in none at 2.45 Å. The real crystal's pattern can be another.", "It isn't an altermagnet, since a translation takes one spin's atoms to the other's, which makes the two spins' bands the same at every k-point. Of the orders that were searched, the best altermagnet lies 52 meV per Mn higher. That compares the best order of each sort on the structure and k-points of the search's rougher runs, and so leaves out what each gains by relaxing.", "The remaining notes are on the crystal's structure and ground state.", "In its magnetic order, a distortion strains the crystal by up to 0.6% and shifts atoms by up to 0.04 Å, which is averaged out in the structure that is given."]}}